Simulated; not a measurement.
{"formula": "CaNiAl", "space_group": "Pbcm", "property": "Bader charges", "method": {"name": "r²SCAN, with Bader's analysis of the density", "program": "our DFT code", "known_error": "In our tests on over 100 crystals, our DFT code's and VASP's mean charges of an element differed by 0.01 e in the median, and by about 0.3 e at most, in perchlorates, where our DFT code's match a calculation with all the electrons."}, "notes": ["A Bader charge is not an oxidation state: in a salt it's usually smaller, and in an alloy it also counts how the atoms share the space.", "Our own script averages the atoms' charges, and gives any maximum of the density on a bond between two like atoms of a non-metal or metalloid to those atoms.", "Electrons between the atoms, as in an electride, count as an atom's unless the density has a maximum there."], "caution": "The crystal's structure or ground state is in some doubt; see the notes after the results.", "structure": {"cell": {"a": 5.616, "b": 7.543, "c": 5.398}, "sites": [["Ca", "4d", 0.1356, 0.0979, 0.25], ["Ni", "4d", 0.3881, 0.4804, 0.25], ["Al", "4c", 0.6003, 0.25, 0]], "relaxed_in": "r²SCAN", "starting_structure": "a calculated one from the Alexandria database"}, "values": {"mean_charges_e": {"Ca": 1.28, "Ni": -2.17, "Al": 0.88}, "mean_basin_volumes_Å3": {"Ca": 15.0, "Ni": 27.3, "Al": 14.9}}, "ground_state": {"method": "r²SCAN", "program": "our DFT code", "energy_above_hull_meV_per_atom": 66, "magnetic_order": "none"}, "notes_on_the_results": {"notes": ["The remaining notes are on the crystal's structure and ground state.", "Learned potentials relaxed some other structures of this formula and put them higher, and DFT didn't calculate them, so one may still be lower."]}, "run_times": {"this_property": ["Our DFT code, r²SCAN single point with Bader charges (12 atoms, 392 k-points): 18 s on 16 vCPUs (AMD EPYC)."]}}